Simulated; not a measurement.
{"formula": "AuZn2", "space_group": "Cmcm", "property": "relaxed structure and formation energy", "method": {"name": "r²SCAN", "program": "our DFT code", "known_error": "On alloys and other crystals with few anions or none in our tests, it missed measured formation enthalpies by 0.05 eV per atom and volumes by 1.5% on average. Its competing phases and elements may have used any of our builds. Put on one zero, their energies agreed within 0.13 meV per atom in nine of ten, but about one magnetic run in fifty ended in another state."}, "notes": ["A learned potential took the relaxation's first steps, and DFT finished it. No distortion of lower symmetry was looked for, except any that an order of spins or orbitals brings, so the crystal may be unstable against one.", "The values with spin–orbit coupling rest on a further run, with no atom moved. All the others leave it out. In our tests on six compounds, our DFT code and VASP differed by 0.01 eV per atom on average in the coupling's effect on the formation energy.", "The hull is built from a list of measured and predicted phases of these elements, in the same method. Most of those were relaxed by a learned potential and then loosely by DFT, which in a few left the potential's cell as it was.", "In our tests the cohesive energies of 22 transition metals missed by 0.4 eV per atom on average, and a compound carries its elements' errors in proportion.", "The states at the Fermi level are averaged over about 0.1 eV.", "A label such as Zn1 counts that element's sites, in the structure's order.", "The formation energy is relative to fcc Au and hcp Zn."], "values": {"formation_energy_eV_per_atom": -0.178, "energy_above_hull_meV_per_atom": 20, "cohesive_energy_eV_per_atom": 2.3, "band_gap_eV": 0.0, "states_at_fermi_level_per_eV_per_atom": 0.25, "unenhanced_sommerfeld_coefficient_mJ_per_K2_per_mol_of_atoms": 0.58, "density_g_per_cm3": 11.9, "volume_Å3_per_atom": 15.25, "magnetic_order": "none", "formation_energy_with_spin_orbit_eV_per_atom": -0.188, "band_gap_with_spin_orbit_eV": 0.0, "states_at_fermi_level_with_spin_orbit_per_eV_per_atom": 0.25, "dimensions_of_bonding": 3, "is_polar": false, "nearest_neighbours_Å": {"Zn–Zn": 2.68, "Au–Zn": 2.7}, "neighbours": {"Au": "10 Zn at 2.70 to 2.81 Å and 2 Au at 3.02 Å [anticuboctahedron]", "Zn1": "6 Zn (2 at 2.68, 2 at 2.85 and 2 at 3.02 Å) and 6 Au (4 at 2.74 and 2 at 2.81 Å) [anticuboctahedron]", "Zn2": "8 Zn (4 at 2.70, 2 at 2.85 and 2 at 3.02 Å) and 4 Au (2 at 2.70 and 2 at 2.72 Å) [anticuboctahedron]"}, "lowest_mixture_of_other_formulas": [{"formula": "Au2Zn3", "space_group": "Cmcm", "share_of_atoms": 0.556, "formation_energy_eV_per_atom": -0.211, "structure_is_from": "Alexandria"}, {"formula": "AuZn3", "space_group": "Pm-3n", "share_of_atoms": 0.444, "formation_energy_eV_per_atom": -0.18, "structure_is_from": "the Materials Project"}], "energy_above_that_mixture_meV_per_atom": 20}, "structure": {"cell": {"a": 3.017, "b": 14.099, "c": 4.301}, "sites": [["Au", "4c", 0, 0.1117, 0.25], ["Zn", "4c", 0, 0.4435, 0.25], ["Zn", "4c", 0, 0.772, 0.25]], "relaxed_in": "r²SCAN", "before_relaxation": {"source": "a calculated one from the Open Quantum Materials Database", "space_group": "Cmcm", "cell": {"a": 3, "b": 14.369, "c": 4.387}, "sites": [["Au", "4c", 0, 0.1119, 0.25], ["Zn", "4c", 0, 0.4437, 0.25], ["Zn", "4c", 0, 0.7738, 0.25]]}}, "notes_on_the_results": {"notes": ["Another structure of this formula, one built by analogy with a form of Mg₂Au, in space group Pnma, lies 19 meV per atom below the crystal. That structure has a formation energy of −0.196 eV per atom and 15.4 Å³ per atom, and is listed with 12 atoms in its primitive cell. On its own mesh of k-points, that structure's gap is zero in r²SCAN.", "No lower state came from starting with parallel spins."]}, "run_times": {"relaxation_and_ground_state": ["The learned potential PET-MAD, first guess at the structure, which DFT may not use (6 atoms): 10 s on 4 vCPUs (AMD EPYC).", "Our DFT code, r²SCAN single point, 5 runs (6 atoms): from 4 s (360 k-points, light settings) to 21 s (960 k-points) on 4 vCPUs, summing to 70 s.", "Our DFT code, r²SCAN relaxation (6 atoms, 450 k-points, 6 steps): 23 s on 4 vCPUs (Intel Xeon).", "Our DFT code, r²SCAN relaxation (6 atoms, 960 k-points, 5 steps): 18 s on 16 vCPUs (Intel Xeon).", "Our DFT code, r²SCAN single point with band energies (6 atoms, 480 k-points, bands at 412 k-points): 15 s on 16 vCPUs (AMD EPYC).", "Our DFT code, r²SCAN single point with density of states (6 atoms, 200 k-points, 1,600-point k-mesh for the density of states): 26 s on 4 vCPUs (Intel Xeon).", "Our DFT code, r²SCAN+SOC single point with density of states (6 atoms, 200 k-points, 1,600-point k-mesh for the density of states): 11 s on 16 vCPUs (AMD EPYC).", "Together these used 20 vCPU-minutes."]}}